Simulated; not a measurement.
{"formula": "Fr2ZrW3O12", "space_group": "C2", "property": "relaxed structure and formation energy", "method": {"name": "r²SCAN", "program": "dft", "known_error": "On oxides and halides in our tests, it missed measured formation enthalpies by 0.07 eV per atom and volumes by 1% on average."}, "notes": ["A learned potential took the relaxation's first steps, and DFT finished it. No distortion of lower symmetry was looked for, except any that an order of spins or orbitals brings, so the crystal may be unstable against one.", "The values with spin–orbit coupling rest on a further run, with no atom moved. All the others leave it out.", "The hull is built from a list of measured and predicted phases of these elements, in the same method. Most of those were relaxed by a learned potential and then loosely by DFT, which in a few left the potential's cell as it was.", "A label such as W1 counts that element's sites, in the structure's order.", "Our list of phases has no other structure of this formula, so none was compared.", "Nearly all the compounds of Fr from which the hull is built are copies of like elements' compounds, so a missing competing phase is likelier than usual.", "Francium has no stable isotope, so this crystal is radioactive.", "In a wide-gap oxide of Ti, V, Nb, Ta, Mo or W, the gap in r²SCAN is typically 0 to 15% below the measured edge of absorption, by our tests."], "structure": {"cell": {"a": 12.809, "b": 7.478, "c": 7.409, "beta": 124.93}, "sites": [["Fr", "4c", 0.1274, 0, 0.3775], ["Zr", "2a", 0, 0.5262, 0], ["W", "2b", 0, 0.4798, 0.5], ["W", "4c", 0.247, 0.735, 0.9796], ["O", "4c", 0.0617, 0.5257, 0.3288], ["O", "4c", 0.1214, 0.3238, 0.689], ["O", "4c", 0.1275, 0.6922, 0.6924], ["O", "4c", 0.1316, 0.3288, 0.0577], ["O", "4c", 0.1354, 0.718, 0.0659], ["O", "4c", 0.1901, 0.0125, 0.9399]], "relaxed_in": "r²SCAN", "before_relaxation": {"source": "a guess, made by putting other elements into another crystal's structure, with its cell estimated from like compounds, by learned potentials and a fit to DFT's volumes", "space_group": "C2", "cell": {"a": 12.877, "b": 7.529, "c": 7.455, "beta": 124.79}, "sites": [["Fr", "4c", 0.1313, 0, 0.3811], ["Zr", "2a", 0, 0.5359, 0], ["W", "2b", 0, 0.4852, 0.5], ["W", "4c", 0.2473, 0.7424, 0.9783], ["O", "4c", 0.064, 0.5325, 0.3314], ["O", "4c", 0.1209, 0.3296, 0.6891], ["O", "4c", 0.1263, 0.7018, 0.6916], ["O", "4c", 0.1307, 0.3349, 0.0589], ["O", "4c", 0.1372, 0.7252, 0.0702], ["O", "4c", 0.1896, 0.0197, 0.9409]]}}, "values": {"formation_energy_eV_per_atom": -2.624, "energy_above_hull_meV_per_atom": 0, "band_gap_eV": 3.4, "gap_is_direct": false, "least_direct_gap_eV": 3.42, "density_g_per_cm3": 7.31, "volume_Å3_per_atom": 16.16, "magnetic_order": "none", "formation_energy_with_spin_orbit_eV_per_atom": -2.615, "band_gap_with_spin_orbit_eV": 3.35, "least_direct_gap_with_spin_orbit_eV": 3.37, "dimensions_of_bonding": 3, "is_polar": true, "nearest_neighbours_Å": {"W–O": 1.79, "Zr–O": 2.08, "Fr–O": 3.17}, "neighbours": {"Fr": "18 O at 3.17 to 3.99 Å", "Zr": "6 O (2 at 2.08 and 4 at 2.09 Å) [ZrO₆ octahedron]", "W1 and W2": "6 O (4 at 1.79 to 1.87 and 2 at 2.13 to 2.16 Å) [WO₆ octahedron, uneven bonds, angles 81 to 99°]", "O1 and O4": "1 W at 1.87 Å, 1 Zr at 2.09 Å (W–O–Zr 140 to 151°) and 2 Fr at 3.27 to 3.73 Å", "O2": "2 W at 1.80 and 2.14 Å (149° apart) and 3 Fr (1 at 3.38, 1 at 3.76 and 1 at 3.80 Å)", "O3 and O6": "2 W (1 at 1.79 to 1.80 and 1 at 2.13 to 2.16 Å) (137 to 142° apart) and 3 Fr (1 at 3.28 to 3.34 and 2 at 3.75 to 3.78 Å)", "O5": "1 W at 1.87 Å, 1 Zr at 2.08 Å (W–O–Zr 131°) and 3 Fr (1 at 3.17, 1 at 3.73 and 1 at 3.81 Å)"}, "shortest_distances_of_other_pairs_Å": {"Zr–W": 3.61, "W–W": 3.66}, "lowest_mixture_of_other_formulas": [{"formula": "Fr6W11O36", "space_group": "R-3c", "share_of_atoms": 0.736, "formation_energy_eV_per_atom": -2.39, "structure_is_by_analogy": true}, {"formula": "ZrO2", "space_group": "P2_1/c", "share_of_atoms": 0.167, "formation_energy_eV_per_atom": -3.742, "structure_is_from": "the Materials Project"}, {"formula": "Fr2WO4", "space_group": "Pnma", "share_of_atoms": 0.097, "formation_energy_eV_per_atom": -2.329, "structure_is_by_analogy": true}], "energy_above_that_mixture_meV_per_atom": -14}, "notes_on_the_results": {"notes": ["Through its 6 O, Zr shares corners with 6 W. Through its 6 O, each W shares corners with 2 Zr and 4 W (W–O–W 137 to 149°). That count leaves out Fr.", "The formation energy is relative to bcc Fr (a calculated form, as the solid has never been made), ω-Zr (lower in r²SCAN than its usual form), bcc W and O₂ molecules.", "The relaxed crystal is itself among the listed phases, one built by analogy with a form of Cs₂ZrW₃O₁₂.", "No moments survive from a start with parallel spins.", "The band gap is indirect, from the zone-boundary point k = (1, 0, −0.5) to the zone-boundary point k = (1, 0, 0). The least direct gap lies at the zone-boundary point k = (1, 0, 0). Here k is in the reciprocal axes of the conventional cell."]}, "run_times": {"relaxation_and_ground_state": ["The learned potential PET-MAD, first guess at the structure, which DFT may not use (18 atoms): 16 s on 4 vCPUs (Intel Xeon).", "r²SCAN single point, 2 runs (18 atoms): 31 s (24 k-points) and 2.4 min (3×3×3 k-mesh, spin-polarised) on 4 vCPUs (Intel Xeon).", "r²SCAN single point (18 atoms, 5×5×5 k-mesh): 11 s on 16 vCPUs (AMD EPYC).", "r²SCAN relaxation (18 atoms, 3×3×3 k-mesh, 11 steps): 41 s on 16 vCPUs (AMD EPYC).", "r²SCAN single point with band energies (18 atoms, 3×3×3 k-mesh, bands at 79 k-points): 26 s on 16 vCPUs (Intel Xeon).", "r²SCAN single point with band energies, 2 runs (18 atoms, 3×3×3 k-mesh): 60 s (bands at 15 k-points) and 81 s (bands at 26 k-points) on 4 vCPUs (Intel Xeon).", "r²SCAN+SOC single point with band energies (18 atoms, 24 k-points, bands at 9 k-points): 63 s on 16 vCPUs (Intel Xeon).", "Together these used 60 vCPU-minutes."]}}